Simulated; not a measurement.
{"series": "CH3N(CH2)NH2*, on the clean faces of conductors", "what_changes": "the face", "about": "These values are gathered from the members' own records, and the series may have further members that aren't given here. A pair of members is compared in the methods that have both. The methods disagree on it if two put it in opposite orders, each by more than any stated margin, and it's otherwise too close to tell if one is within that margin. Signs are counted likewise. A percentage is null where the mean size is within the margin. Agreement between methods doesn't show that they're right.", "quantities": [{"quantity": "the energy of 2 CH4(g) + 2 NH3(g) → CH3N(CH2)NH2* + 3.5 H2(g), in eV", "methods_and_checks": ["Plane-wave PAW DFT. rev-vdW-DF2 made the structures and vibrations, from starts that learned potentials proposed, and r²SCAN+rVV10, optB88-vdW and RPBE are single points on those structures. optB88-vdW is close kin to rev-vdW-DF2, so their agreement shows little, and RPBE has no dispersion, so it binds large fragments too weakly. A star marks what is adsorbed. Each fragment is alone in its cell on a clean face, where a film that grows is crowded and rough. Energies are electronic, with no zero-point energy unless they say so. Against 9 binding energies of H, O and small molecules on Ru, Rh and Ir, derived from measurements, the mean absolute error was 0.33 eV (29% of the mean size) in rev-vdW-DF2, 0.49 (43%) in r²SCAN+rVV10, 0.33 (29%) in optB88-vdW and 0.29 (25%) in RPBE. In rev-vdW-DF2, all of them were too strong. RPBE's error is mostly that of NH₃ and two alkanes, which it binds too weakly or not at all. In rev-vdW-DF2, 7 differences between them of over 0.2 eV (0.61 on average) were 25% off, and 100% had the right sign. So rev-vdW-DF2 missed our pass mark (0.2 eV and 25%, with differences under 50% off and 85% right in sign). Trends between faces are barely tested. No measured case had a halogen, a precursor or a large ligand, or was on Mo or a compound."], "members": [{"member": "Co(0001)", "rev-vdW-DF2": 2.46, "r²SCAN+rVV10": 2.74, "optB88-vdW": 2.49, "RPBE": 4.35}, {"member": "Cu(111)", "rev-vdW-DF2": 3.27, "r²SCAN+rVV10": 3.34, "optB88-vdW": 3.23, "RPBE": 4.97}, {"member": "Ir(111)", "rev-vdW-DF2": 1.62, "r²SCAN+rVV10": 1.66, "optB88-vdW": 1.67, "RPBE": 3.53}, {"member": "Mo(110)", "rev-vdW-DF2": 1.53, "r²SCAN+rVV10": 1.7, "optB88-vdW": 1.57, "RPBE": 3.32}, {"member": "Ni(111)", "rev-vdW-DF2": 2.41, "r²SCAN+rVV10": 2.54, "optB88-vdW": 2.39, "RPBE": 4.24}, {"member": "Rh(111)", "rev-vdW-DF2": 1.94, "r²SCAN+rVV10": 2.05, "optB88-vdW": 1.94, "RPBE": 3.82}, {"member": "Ru(0001)", "rev-vdW-DF2": 1.7, "r²SCAN+rVV10": 1.84, "optB88-vdW": 1.74, "RPBE": 3.59}, {"member": "W(110)", "rev-vdW-DF2": 1.37, "r²SCAN+rVV10": 1.45, "optB88-vdW": 1.43, "RPBE": 3.13}, {"member": "β-Mo₂N(001)", "rev-vdW-DF2": 1.52, "r²SCAN+rVV10": 1.73, "optB88-vdW": 1.46, "RPBE": 3.37}], "agreement": {"margin": 0.05, "all methods but RPBE": {"on_each_member's_sign": {"agree": 9, "disagree": 0}, "on_each_pair's_order": {"agree": 31, "disagree": 1, "too_close_to_tell": 4}}, "all methods": {"on_each_member's_sign": {"agree": 9, "disagree": 0}, "on_each_pair's_order": {"agree": 31, "disagree": 1, "too_close_to_tell": 4}}, "r²SCAN+rVV10 against rev-vdW-DF2": {"on_each_member's_sign": {"agree": 9, "disagree": 0}, "on_each_pair's_order": {"agree": 32, "disagree": 1, "too_close_to_tell": 3}, "mean_difference": 0.137, "mean_absolute_difference_as_percent_of_the_mean_size": 6.9, "mean_absolute_difference_in_changes_between_members_as_percent_of_their_mean_size": 12.7}, "optB88-vdW against rev-vdW-DF2": {"on_each_member's_sign": {"agree": 9, "disagree": 0}, "on_each_pair's_order": {"agree": 33, "disagree": 0, "too_close_to_tell": 3}, "mean_difference": 0.0111, "mean_absolute_difference_as_percent_of_the_mean_size": 1.9, "mean_absolute_difference_in_changes_between_members_as_percent_of_their_mean_size": 7.3}, "RPBE against rev-vdW-DF2": {"on_each_member's_sign": {"agree": 9, "disagree": 0}, "on_each_pair's_order": {"agree": 34, "disagree": 0, "too_close_to_tell": 2}, "mean_difference": 1.83, "mean_absolute_difference_as_percent_of_the_mean_size": 92.6, "mean_absolute_difference_in_changes_between_members_as_percent_of_their_mean_size": 11.8}}}]}